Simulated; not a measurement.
{"formula": "K2Cu3As4O12", "space_group": "C2/m", "property": "magnetic ground state among collinear orders", "method": {"name": "r²SCAN", "program": "dft", "known_error": "On insulators without a U in our tests, it told rightly whether a magnet has a net moment or is an antiferromagnet in 124 of 135, missed measured ordered moments by 0.4 μB on average, and gave an order to 9 of 22 that really have none. Its competing phases and elements may have used one too. Put on one zero, their energies agreed within 0.13 meV per atom in nine of ten, but about one magnetic run in fifty ended in another state."}, "notes": ["The moments are spins alone, and a site's is that within a sphere whose radius is about 0.4 of its atom's shortest bond.", "A label such as Cu1 counts that element's sites, in the structure's order."], "caution": "Some of these results are doubtful; see the notes after them.", "structure": {"cell": {"a": 10.397, "b": 5.38, "c": 11.302, "beta": 111.16}, "sites": [["K", "4i", 0.3605, 0, 0.5758], ["Cu", "2a", 0, 0, 0], ["Cu", "4i", 0.2357, 0, 0.2411], ["As", "4i", 0.0811, 0, 0.6915], ["As", "4i", 0.3273, 0, 0.9559], ["O", "4i", 0.0896, 0, 0.358], ["O", "4i", 0.1433, 0, 0.8583], ["O", "8j", 0.1217, 0.2443, 0.1164], ["O", "8j", 0.1455, 0.2551, 0.6457]], "relaxed_in": "r²SCAN", "starting_structure": "a measured one from the Crystallography Open Database"}, "values": {"magnetic_order": "antiferromagnetic", "kind_of_order_is_decided_in_this_method": true, "net_moment_μB_per_formula_unit": 0.0, "site_moments_μB": {"Cu1": [0.67, -0.67], "Cu2": [0.68, -0.68], "O4": [0.05, -0.05]}, "list_of_orders": [{"order": "the ground state's order (spins opposed in all of the Cu1–Cu2 pairs at 2.92 Å, half at 5.25 Å and all of the Cu2–Cu2 pairs at 6.43 Å)", "energy_meV_per_magnetic_atom": -14.9}, {"order": "spins opposed in all of the Cu1–Cu2 pairs at 2.92 Å, half at 5.25 Å and none of the Cu2–Cu2 pairs at 6.43 Å", "energy_meV_per_magnetic_atom": -14.7}, {"order": "spins opposed in half of the Cu1–Cu2 pairs at 2.92 Å, half at 5.25 Å and all of the Cu2–Cu2 pairs at 6.43 Å", "energy_meV_per_magnetic_atom": -13.7}, {"order": "parallel spins", "energy_meV_per_magnetic_atom": 0}]}, "ground_state": {"method": "r²SCAN", "program": "dft", "energy_above_hull_meV_per_atom": 0}, "notes_on_the_results": {"notes": ["By their coarse meshes of k-points, the list's energies can be several meV off.", "Spins are opposed in all of the Cu1–Cu2 pairs at 2.93 Å. The spins form alternating (110) layers, 1.1 to 2.5 Å apart.", "This is the lowest state found from 16 collinear starts. The list's distances and energies, per Cu, are from rougher runs with fewer k-points, on the structure relaxed from parallel spins. With the two compared states relaxed and with the full k-points, this state lies 15.9 meV per Cu below parallel spins. The list leaves out further states, from −9.5 up.", "Without a U, the gap in r²SCAN of a compound with moments on an open d shell can be several times too narrow."]}}